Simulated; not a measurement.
{"formula": "Ra2LaNbO6", "space_group": "C2/m", "property": "refractive index and optical absorption", "method": {"name": "r²SCAN by independent particles, moved to HSE06's gap, without excitons, local fields, phonons or spin–orbit coupling", "program": "dft", "known_error": "In our tests on 54 crystals with direct gaps over 1.2 eV, it missed the refractive index measured below the gap by 3% on average, while Abbe numbers were about a quarter too high, and absorption near the edge was often only half the measured."}, "notes": ["r²SCAN misplaces the f levels of La, so the transitions from or to them are unreliable.", "The onsets share the error of HSE06's gap. In our tests on 35 oxides of early transition metals to which it gave over 4 eV, HSE06's gap was always wider than the measured one, mostly an edge of absorption, by 1.0 eV on average.", "Coordinates of k are in the reciprocal axes of the conventional cell.", "The remaining notes are on the crystal's structure and ground state.", "Nearly all the compounds of Ra from which the hull is built are copies of like elements' compounds, so a missing competing phase is likelier than usual.", "In a wide-gap oxide of Ti, V, Nb, Ta, Mo or W, the gap in r²SCAN is typically 0 to 15% below the measured edge of absorption, by our tests."], "structure": {"cell": {"a": 10.702, "b": 6.176, "c": 6.214, "beta": 125.32}, "sites": [["Ra", "4i", 0.2492, 0, 0.7475], ["La", "2a", 0, 0, 0], ["Nb", "2d", 0, 0.5, 0.5], ["O", "4i", 0.2723, 0, 0.2298], ["O", "8j", 0.0223, 0.2707, 0.2955]], "relaxed_in": "r²SCAN", "starting_structure": "a guess, made by putting other elements into another crystal's structure, with its cell estimated from like compounds, by learned potentials and a fit to DFT's volumes"}, "values": {"refractive_index_at_long_wavelengths": 2.07, "electronic_permittivity": 4.29, "refractive_index_at_589_nm": 2.12, "birefringence_at_long_wavelengths": 0.008, "birefringence_at_589_nm": 0.009, "abbe_number": 31, "onset_of_direct_absorption_at_1_per_μm_eV": 4.71, "onset_above_band_gap_eV": 0.24, "onset_of_direct_absorption_at_10_per_μm_eV": 5.34, "direct_absorption_at_589_nm_per_μm": 0, "efficiency_of_an_ideal_solar_cell_0.5_μm_thick_by_direct_absorption_percent": 0.0}, "ground_state": {"method": "r²SCAN", "program": "dft", "energy_above_hull_meV_per_atom": 0, "magnetic_order": "none"}, "notes_on_the_results": {"notes": ["Every transition is moved up by 0.95 eV, which makes the least direct gap 4.52 eV, as in HSE06. The band gap in HSE06 is 4.47 eV, and without phonons nothing is absorbed between the two.", "The transition across r²SCAN's least direct gap, at the zone-boundary point k = (1, 0, 0), is forbidden or nearly so: its Kane energy 2|p|²/m is under 0.01 eV. The first transition at that point whose mean Kane energy is 1 eV or more lies 1.32 eV higher.", "The polarisations' onsets lie close together: their spread, from where one reaches 1 per μm to where all do, is 0.04 eV.", "Up to 12 eV, the mean ε₂, smoothed by 0.1 eV, has peaks of 8.2 at 6.1 eV, 5.0 at 8.2 eV and 5.7 at 9.3 eV."]}, "run_times": {"this_property": ["HSE06 single point with band energies (10 atoms, 3×3×3 k-mesh, bands at 10 k-points): 14 s on 16 vCPUs (Intel Xeon).", "r²SCAN single point with independent-particle optics, 2 runs (10 atoms, 5×5×5 k-mesh): 48 s (1 k-point for the optics, 47 empty bands) and 39 min (62 empty bands, k·p interpolation between the k-points) on 4 vCPUs (Intel Xeon).", "Together these used 2.7 vCPU-hours."]}}